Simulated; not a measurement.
{"formula": "Ag2CuVTe4", "space_group": "P-42m", "property": "relaxed structure and formation energy", "method": {"name": "r²SCAN+rVV10", "program": "dft", "known_error": "On compounds with a large volume per atom in our tests, it missed measured formation enthalpies by 0.06 eV per atom and volumes by 1.7% on average. Its competing phases and elements may have used any of our builds. Put on one zero, their energies agreed within 0.13 meV per atom in nine of ten, but about one magnetic run in fifty ended in another state."}, "notes": ["A learned potential took the relaxation's first steps, and DFT finished it. No distortion of lower symmetry was looked for, except any that an order of spins or orbitals brings, so the crystal may be unstable against one.", "The values with spin–orbit coupling rest on a further run, with no atom moved. All the others leave it out.", "The hull is built from a list of measured and predicted phases of these elements, in the same method. Most of those were relaxed by a learned potential and then loosely by DFT, which in a few left the potential's cell as it was.", "In our tests the cohesive energies of 22 transition metals missed by 0.4 eV per atom on average, and a compound carries its elements' errors in proportion.", "Our list of phases has no other structure of this formula, so none was compared.", "r²SCAN+rVV10 puts Cu's and Ag's filled d levels too high, so such a compound's gap is typically 0.6 to 1.1 eV too narrow, and can close."], "caution": "Some of these results are doubtful; see the notes after them.", "structure": {"cell": {"a": 6.275, "c": 5.911}, "sites": [["Ag", "2e", 0.5, 0, 0], ["Cu", "1b", 0.5, 0.5, 0.5], ["V", "1d", 0.5, 0.5, 0], ["Te", "4n", 0.2643, 0.2643, 0.2625]], "relaxed_in": "r²SCAN+rVV10", "before_relaxation": {"source": "a calculated one, made by putting other elements into a structure from the Materials Project or the Crystallography Open Database and relaxing it with the learned potential PET-OMat", "space_group": "Cmm2", "cell": {"a": 9.031, "b": 9.169, "c": 6.018}, "sites": [["Ag", "4c", 0.25, 0.25, 0], ["Cu", "2a", 0, 0, 0.4959], ["V", "2a", 0, 0, 0.9968], ["Te", "4d", 0.2325, 0, 0.2542], ["Te", "4e", 0, 0.2283, 0.7392]]}}, "values": {"formation_energy_eV_per_atom": -0.196, "energy_above_hull_meV_per_atom": 63, "cohesive_energy_eV_per_atom": 3.37, "band_gap_eV": 0.61, "gap_is_direct": false, "least_direct_gap_eV": 0.9, "density_g_per_cm3": 6.0, "volume_Å3_per_atom": 29.1, "magnetic_order": "none", "formation_energy_with_spin_orbit_eV_per_atom": -0.19, "band_gap_with_spin_orbit_eV": 0.56, "least_direct_gap_with_spin_orbit_eV": 0.89, "dimensions_of_bonding": 3, "is_polar": false, "nearest_neighbours_Å": {"Cu–Te": 2.52, "V–Te": 2.6, "Ag–Te": 2.71}, "neighbours": {"Ag": "4 Te at 2.71 Å and 2 V at 3.14 Å [AgTe₄ tetrahedron, angles 105 to 114°]", "Cu": "4 Te at 2.52 Å and 2 V at 2.96 Å [CuTe₄ tetrahedron]", "V": "4 Te at 2.60 Å, 2 Cu at 2.96 Å and 4 Ag at 3.14 Å [VTe₄ tetrahedron]", "Te": "1 Cu at 2.52 Å, 1 V at 2.60 Å and 2 Ag at 2.71 Å"}, "lowest_mixture_of_other_formulas": [{"formula": "Ag2Te", "space_group": "P2_1/c", "share_of_atoms": 0.375, "formation_energy_eV_per_atom": -0.081, "structure_is_from": "the Materials Project"}, {"formula": "Cu3VTe4", "space_group": "P-43m", "share_of_atoms": 0.333, "formation_energy_eV_per_atom": -0.277, "structure_is_from": "the Materials Project"}, {"formula": "VTe2", "space_group": "Pa-3", "share_of_atoms": 0.25, "formation_energy_eV_per_atom": -0.547, "structure_is_by_analogy": true}, {"formula": "Te", "share_of_atoms": 0.042}], "energy_above_that_mixture_meV_per_atom": 63}, "notes_on_the_results": {"notes": ["With a gap as narrow as this crystal's, r²SCAN+rVV10 can put the wrong valley lowest, as it does in Ge.", "The crystal's relaxation began in space group Cmm2 with 8 atoms in the primitive cell, and ended within 0.03 Å of the higher symmetry of space group P-42m.", "Through its 4 Te, Ag shares edges with 2 V, and corners with 4 Ag (Ag–Te–Ag 110°) and 4 Cu. Through its 4 Te, Cu shares edges with 2 V, and corners with 8 Ag. Through its 4 Te, V shares edges with 4 Ag and 2 Cu.", "The formation energy is relative to fcc Ag, fcc Cu, bcc V and trigonal Te.", "No lower state came from starting with parallel spins.", "The band gap is indirect, from A to X. The least direct gap lies at a point near k = (0.5, 0.5, 0.06). Here k is in the reciprocal axes of the conventional cell."]}, "run_times": {"relaxation_and_ground_state": ["r²SCAN+rVV10 single point, 5 runs (8 atoms): from 8 s (48 k-points, light settings) to 25 s (256 k-points) on 4 vCPUs (AMD EPYC), summing to 80 s.", "r²SCAN+rVV10 relaxation, 2 runs (8 atoms): 13 s (180 k-points, 2 steps) and 21 s (96 k-points, 7 steps) on 16 vCPUs (AMD EPYC).", "r²SCAN+rVV10 single point with band energies (8 atoms, 96 k-points, bands at 110 k-points): 15 s on 16 vCPUs (AMD EPYC).", "r²SCAN+rVV10 single point with band energies, 2 runs (8 atoms, 96 k-points): 18 s (bands at 12 k-points) and 26 s (bands at 44 k-points) on 4 vCPUs (AMD EPYC).", "r²SCAN+rVV10+SOC single point with band energies (8 atoms, 48 k-points, bands at 10 k-points): 14 s on 16 vCPUs (AMD EPYC).", "Together these used 25 vCPU-minutes."]}}